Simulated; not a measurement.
{"material": "amorphous Y₀.₆Al₀.₄O₀.₉₁N₀.₃₉ on Si", "family": "amorphous insulators on silicon, germanium and other cubic channels", "design": {"channel": "Si", "host": "Y", "guest": "Al", "share": 0.4, "nitrogen": 0.3}, "what": "one cell of amorphous Y₀.₆Al₀.₄O₀.₉₁N₀.₃₉", "formula": "Al20Y30N20O45", "method": "Quenched from the melt with the learned potential PET-MAD, which also gave the vibrations, and relaxed with its cell in r²SCAN (our DFT code). The gap with vibrations is from one snapshot, so its difference from the gap at rest is noisy. A gap is at Γ. It passes over one filled level for every 20 anions, and up to as many empty ones that are spread over fewer than ten atoms. The optical permittivity is from r²SCAN in VASP.", "check_against_measurements": {"summary": "This method failed its check, against internal photoemission from one group on 12 channels and photoemission from seven groups on silicon. Between channels, a change in the insulator's conduction edge over the channel's valence edge was 0.68 eV off (root mean square), where 0.5 was allowed and predicting no change gives 0.70. A change of insulator was 0.69 eV off for electrons, against 0.64, and 0.87 for holes, against 0.92. Without silica, both were about twice as far off as predicting no change. Against internal photoemission, the conduction edges of insulators other than silica lay 0.5 eV too low on silicon, on average, and 0.5 eV too high on germanium. Barriers for holes were 0.7 eV too high on average, and Al₂O₃'s and HfO₂'s on silicon 0.9 to 2.3 eV too high. Nine of the alloy channels weren't compared, SiGe among them. The channel's gap, which the barrier for electrons subtracts, is unchecked, as are the density, the permittivity and the bonds.", "properties": {}}, "caveats": ["By our own rule, a cell is partly crystallised if its cations' strongest Bragg peak is over half a perfect crystal's. Glassy ones have 0.15 to 0.4 of it, and some lie between.", "The hybrid's gaps of these glasses can miss those of real films by about 2 eV either way. Silica's is 9.9 eV against a measured 8.9 (Afanas'ev and Stesmans, 2000)."], "quench_ps": 13.8, "partly_crystallised": false, "density_g_cm3": 4.342, "optical_permittivity_zz": 4.047, "gap_ev": {"r2scan": 3.007, "hse06": 3.778, "dielectric_dependent_pbe0": 4.481, "dielectric_dependent_pbe0_with_vibrations": 4.326}, "cations": {"Al": {"anions_around": 4.0, "median_bond_angstrom": 1.806}, "Y": {"anions_around": 5.833, "median_bond_angstrom": 2.314}}, "largest_force_left_ev_angstrom": 0.022, "structure_from_learned_potential": {"lattice_angstrom": [[11.709, 0.0, 0.0], [0.0, 11.709, 0.0], [0.0, 0.0, 11.709]], "sites_fractional": [["Y", 0.0248, 0.3954, 0.6514], ["Al", 0.4696, 0.957, 0.1283], ["Al", 0.6122, 0.6541, 0.7877], ["Al", 0.5914, 0.1966, 0.093], ["Y", 0.0332, 0.8643, 0.2292], ["O", 0.9254, 0.3404, 0.2608], ["O", 0.7249, 0.2674, 0.091], ["N", 0.3201, 0.4734, 0.5174], ["Y", 0.865, 0.4112, 0.9269], ["Y", 0.6173, 0.2239, 0.4323], ["O", 0.6938, 0.5429, 0.4745], ["N", 0.5456, 0.1969, 0.9446], ["Al", 0.9969, 0.4588, 0.3291], ["O", 0.7653, 0.2192, 0.8354], ["O", 0.0796, 0.1999, 0.4112], ["O", 0.9124, 0.8685, 0.775], ["O", 0.0545, 0.0125, 0.9461], ["O", 0.2703, 0.7795, 0.4534], ["O", 0.2336, 0.8314, 0.9614], ["Al", 0.7295, 0.0123, 0.1702], ["O", 0.19, 0.0548, 0.7345], ["Y", 0.8683, 0.8801, 0.5766], ["Al", 0.4956, 0.3858, 0.2192], ["Al", 0.1345, 0.8546, 0.4763], ["Y", 0.8912, 0.1745, 0.3623], ["Y", 0.8146, 0.8713, 0.9322], ["Y", 0.1018, 0.8945, 0.7964], ["N", 0.2768, 0.6303, 0.1073], ["O", 0.6367, 0.9419, 0.8824], ["Al", 0.1985, 0.6601, 0.7494], ["O", 0.9065, 0.0563, 0.52], ["Y", 0.0895, 0.1912, 0.8467], ["Y", 0.7363, 0.4446, 0.6141], ["O", 0.8023, 0.2757, 0.4968], ["O", 0.5299, 0.4806, 0.0984], ["N", 0.9466, 0.7765, 0.0763], ["N", 0.8906, 0.5756, 0.3103], ["Y", 0.2104, 0.0131, 0.0561], ["N", 0.4315, 0.9821, 0.2789], ["Y", 0.3662, 0.2467, 0.0031], ["O", 0.9811, 0.2079, 0.688], ["Y", 0.7994, 0.1599, 0.654], ["N", 0.4667, 0.0135, 0.7572], ["Al", 0.6376, 0.5313, 0.0018], ["Y", 0.079, 0.6496, 0.0205], ["N", 0.7705, 0.7873, 0.412], ["O", 0.5427, 0.784, 0.7271], ["O", 0.2448, 0.2416, 0.5962], ["N", 0.8214, 0.0374, 0.0444], ["Y", 0.0846, 0.3291, 0.1124], ["Y", 0.8039, 0.7024, 0.1836], ["O", 0.5435, 0.6284, 0.9252], ["O", 0.7487, 0.7029, 0.8334], ["O", 0.2123, 0.8691, 0.1864], ["O", 0.4228, 0.1893, 0.4315], ["O", 0.0367, 0.4507, 0.4754], ["Al", 0.3348, 0.9213, 0.3895], ["Y", 0.0844, 0.0946, 0.5728], ["O", 0.6238, 0.278, 0.6263], ["O", 0.1347, 0.5735, 0.6466], ["N", 0.0409, 0.062, 0.1997], ["O", 0.0668, 0.897, 0.6052], ["O", 0.4045, 0.3676, 0.8529], ["N", 0.0373, 0.7667, 0.3951], ["N", 0.9513, 0.2342, 0.9922], ["Y", 0.3797, 0.5259, 0.9622], ["Y", 0.2468, 0.3138, 0.4228], ["O", 0.5873, 0.5419, 0.6877], ["Al", 0.7972, 0.1829, 0.9806], ["Y", 0.1733, 0.5863, 0.4609], ["Al", 0.1424, 0.0981, 0.3159], ["N", 0.197, 0.9938, 0.424], ["O", 0.708, 0.9779, 0.6381], ["O", 0.1904, 0.1941, 0.0083], ["Y", 0.4996, 0.4995, 0.4593], ["O", 0.1424, 0.3599, 0.7913], ["O", 0.4316, 0.9348, 0.5123], ["Al", 0.6681, 0.6691, 0.4034], ["Y", 0.3944, 0.8553, 0.8601], ["Al", 0.2907, 0.7813, 0.095], ["Y", 0.6292, 0.9193, 0.3706], ["O", 0.6957, 0.8655, 0.1949], ["N", 0.5976, 0.3782, 0.3355], ["O", 0.5941, 0.0439, 0.1093], ["Y", 0.7571, 0.4396, 0.2434], ["O", 0.3942, 0.4884, 0.2773], ["N", 0.5107, 0.6967, 0.4164], ["N", 0.8808, 0.4686, 0.7421], ["O", 0.7685, 0.5432, 0.0737], ["O", 0.2721, 0.7915, 0.7193], ["O", 0.6801, 0.441, 0.894], ["N", 0.3938, 0.0102, 0.9969], ["Al", 0.2635, 0.4991, 0.1924], ["Al", 0.9704, 0.085, 0.058], ["Al", 0.4024, 0.1411, 0.2853], ["Y", 0.4785, 0.6593, 0.2248], ["N", 0.4662, 0.2394, 0.1764], ["O", 0.6518, 0.6173, 0.2557], ["O", 0.0807, 0.697, 0.8372], ["O", 0.0165, 0.4794, 0.0217], ["N", 0.7187, 0.082, 0.3185], ["N", 0.1473, 0.4556, 0.2804], ["O", 0.28, 0.4011, 0.0765], ["Al", 0.9035, 0.6874, 0.4235], ["Al", 0.6009, 0.9314, 0.7324], ["O", 0.4416, 0.8061, 0.1053], ["O", 0.2564, 0.1786, 0.2616], ["Al", 0.5239, 0.0517, 0.9072], ["Y", 0.2939, 0.4139, 0.7032], ["Y", 0.3572, 0.0834, 0.6164], ["Y", 0.5857, 0.3132, 0.8103], ["Y", 0.4185, 0.761, 0.5739], ["Y", 0.9118, 0.657, 0.75], ["O", 0.8973, 0.6858, 0.5764], ["O", 0.3067, 0.5795, 0.807]]}, "structure_after_r2scan": {"lattice_angstrom": [[12.004, 0.212, -0.136], [0.212, 11.869, 0.177], [-0.136, 0.177, 11.3]], "sites_fractional": [["Y", 0.0296, 0.418, 0.6603], ["Al", 0.4608, 0.9555, 0.1281], ["Al", 0.5718, 0.6769, 0.7791], ["Al", 0.5947, 0.1777, 0.1064], ["Y", 0.0272, 0.8627, 0.2181], ["O", 0.9413, 0.3484, 0.2581], ["O", 0.7216, 0.2493, 0.1015], ["N", 0.3163, 0.4789, 0.5084], ["Y", 0.8633, 0.4093, 0.9378], ["Y", 0.6282, 0.217, 0.4349], ["O", 0.6994, 0.5376, 0.4853], ["N", 0.5506, 0.1814, 0.9537], ["Al", 0.0088, 0.4642, 0.3223], ["O", 0.7703, 0.2108, 0.8386], ["O", 0.0709, 0.1932, 0.4171], ["O", 0.8948, 0.8628, 0.7876], ["O", 0.055, 0.0149, 0.9579], ["O", 0.2606, 0.7772, 0.4461], ["O", 0.2359, 0.8429, 0.9544], ["Al", 0.7339, 0.9895, 0.1864], ["O", 0.1946, 0.0377, 0.7603], ["Y", 0.8668, 0.8907, 0.5831], ["Al", 0.5062, 0.3801, 0.2154], ["Al", 0.132, 0.8611, 0.4905], ["Y", 0.8971, 0.1661, 0.3469], ["Y", 0.8084, 0.8877, 0.9625], ["Y", 0.0796, 0.8853, 0.8195], ["N", 0.2927, 0.6255, 0.0923], ["O", 0.6418, 0.9461, 0.8728], ["Al", 0.1935, 0.6608, 0.7416], ["O", 0.9021, 0.0738, 0.5432], ["Y", 0.0962, 0.1924, 0.8552], ["Y", 0.7091, 0.4998, 0.6741], ["O", 0.8055, 0.2818, 0.4549], ["O", 0.5396, 0.4701, 0.0888], ["N", 0.9579, 0.7609, 0.0626], ["N", 0.9069, 0.5819, 0.33], ["Y", 0.2207, 0.0088, 0.0717], ["N", 0.3739, 0.9971, 0.2527], ["Y", 0.3718, 0.2402, 0.9978], ["O", 0.9951, 0.2292, 0.6887], ["Y", 0.8222, 0.2077, 0.6481], ["N", 0.4742, 0.0459, 0.7398], ["Al", 0.6363, 0.5204, 0.9835], ["Y", 0.0924, 0.635, 0.0269], ["N", 0.7608, 0.7837, 0.4224], ["O", 0.5083, 0.8094, 0.7322], ["O", 0.2516, 0.2364, 0.5928], ["N", 0.8339, 0.0406, 0.0686], ["Y", 0.0936, 0.3309, 0.1141], ["Y", 0.8194, 0.6729, 0.1648], ["O", 0.5401, 0.627, 0.923], ["O", 0.7164, 0.6679, 0.7695], ["O", 0.2007, 0.8423, 0.1822], ["O", 0.4526, 0.1611, 0.4323], ["O", 0.064, 0.4331, 0.4697], ["Al", 0.3228, 0.9132, 0.3813], ["Y", 0.0864, 0.0956, 0.5858], ["O", 0.6457, 0.3031, 0.6199], ["O", 0.133, 0.5764, 0.6359], ["N", 0.0568, 0.0598, 0.2091], ["O", 0.0581, 0.9072, 0.6184], ["O", 0.4144, 0.3596, 0.8437], ["N", 0.0252, 0.7921, 0.4024], ["N", 0.9542, 0.2344, 0.9994], ["Y", 0.3865, 0.5201, 0.9532], ["Y", 0.2183, 0.3315, 0.4246], ["O", 0.526, 0.5883, 0.6618], ["Al", 0.8018, 0.1812, 0.9925], ["Y", 0.1742, 0.5982, 0.4487], ["Al", 0.1511, 0.1012, 0.329], ["N", 0.2045, 0.9972, 0.4463], ["O", 0.6807, 0.9526, 0.6061], ["O", 0.1984, 0.1902, 0.019], ["Y", 0.4972, 0.4944, 0.4643], ["O", 0.1516, 0.3575, 0.7957], ["O", 0.433, 0.9153, 0.4962], ["Al", 0.6674, 0.6663, 0.404], ["Y", 0.3425, 0.9164, 0.8144], ["Al", 0.296, 0.7756, 0.0871], ["Y", 0.6258, 0.9173, 0.424], ["O", 0.741, 0.8449, 0.1445], ["N", 0.596, 0.3745, 0.345], ["O", 0.5927, 0.0226, 0.1345], ["Y", 0.7676, 0.4378, 0.3332], ["O", 0.4047, 0.4834, 0.2691], ["N", 0.5117, 0.6862, 0.405], ["N", 0.8813, 0.4742, 0.7508], ["O", 0.7697, 0.5466, 0.0362], ["O", 0.2577, 0.7868, 0.6996], ["O", 0.6664, 0.433, 0.8651], ["N", 0.3954, 0.011, 0.986], ["Al", 0.2771, 0.4974, 0.1843], ["Al", 0.9794, 0.0891, 0.0683], ["Al", 0.3945, 0.1473, 0.2856], ["Y", 0.4949, 0.6458, 0.2092], ["N", 0.4705, 0.2357, 0.1802], ["O", 0.6708, 0.6085, 0.2561], ["O", 0.0824, 0.6928, 0.8369], ["O", 0.0163, 0.4765, 0.016], ["N", 0.7272, 0.0569, 0.3343], ["N", 0.1501, 0.4756, 0.262], ["O", 0.2872, 0.3975, 0.07], ["Al", 0.903, 0.7017, 0.4328], ["Al", 0.5886, 0.9379, 0.7232], ["O", 0.4382, 0.8072, 0.1238], ["O", 0.2526, 0.2021, 0.2872], ["Al", 0.5252, 0.0454, 0.903], ["Y", 0.2951, 0.4119, 0.6995], ["Y", 0.3661, 0.0875, 0.5783], ["Y", 0.586, 0.2835, 0.8048], ["Y", 0.413, 0.7386, 0.5692], ["Y", 0.9004, 0.6656, 0.7706], ["O", 0.9082, 0.6991, 0.5913], ["O", 0.2985, 0.5719, 0.7997]]}, "run_times": ["r²SCAN and HSE06 on the channel's crystal in our DFT code (8 atoms): 26 s on 16 vCPUs (Intel Xeon).", "melt, quench and vibrations of the glass with PET-MAD, 6 runs (115 atoms): 888 to 2,512 s each on 4 vCPUs (AMD EPYC, Intel Xeon).", "r²SCAN relaxation of the glass in our DFT code, 6 runs (115 atoms): 103 to 400 s each on 16 vCPUs (AMD EPYC, Intel Xeon).", "levels of the glass in our DFT code, once with HSE06 and twice with dielectric-dependent PBE0, 6 runs (115 atoms): 204 to 385 s each on 16 vCPUs (AMD EPYC, Intel Xeon).", "melt and quench of the insulator on the channel with PET-MAD, 10 runs (224 atoms): 1,008 to 1,258 s each on 16 vCPUs (AMD EPYC).", "r²SCAN relaxation of the stack in our DFT code, 10 runs (224 atoms): 82 to 234 s each on 16 vCPUs (AMD EPYC, Intel Xeon)."]}